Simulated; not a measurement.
{"formula": "Sr3Co3O8", "space_group": "Cm", "property": "orbital make-up of the electronic states", "method": {"name": "r²SCAN+U (U = 2.3 eV on Co), with Löwdin's projections of the states", "program": "our DFT code", "known_error": "In our tests on eleven compounds of Cr to Ni, VASP's U, which acts on other orbitals than our DFT code's, gave the d states 1 to 9 points more of the valence edge, in one made the lowest empty state another band's, and moved the d states' centre up by up to 0.4 eV and the anion's p down by up to 0.6 in the five where those were compared, while another choice of orbitals often changes a share by 10 to 60% of itself."}, "notes": ["Our DFT code projects the states on free atoms' orbitals, made orthogonal by Löwdin's method, and our own script averages over energy, so counts and shares are approximate.", "A shell's centre is the mean energy of the middle 80% of its filled states, over all its element's atoms, and its marks are the means around their 10% and 90% points. Its count includes its share of the bonds, so a formally empty shell has one too.", "What a shell has below the lowest energy that is counted, as in the 2s bands of N, O and F, is left out, so its count can be short.", "Energies are from the valence-band top, and states are counted down to −12 eV. A shell may have gaps between its marks, so its centre is a mean and needn't be a level. Weight in a distant band can pull a mark far out, and the centre too.", "The U lowers the filled states of the shell that it acts on and raises the empty ones, so these figures depend on its size.", "The shares of the highest filled and the lowest empty state are means over any states that are degenerate with them. Those within 0.3 eV can differ, since a flatter band nearby can outweigh that state.", "The rest of the states lies in shells that aren't named, such as most elements' outer s, or in no orbital, as between the atoms. Most metals' empty p shells aren't projected on, so their neighbours' counts and shares take in part of that weight.", "The empty d shell of Sr is projected on for the shares, and not for the counts.", "The d shell of Sr is wide enough to take in part of the neighbours' states, so its weight in the filled states can be too high.", "The remaining notes are on the crystal's structure and ground state.", "In our tests on oxides, the gap in r²SCAN with a U missed measured ones by 0.5 eV on average, and was about as often too wide as too narrow.", "r²SCAN+U can choose the wrong magnetic order, or give one to a crystal that really has none.", "With a U, an order of the d orbitals can distort a crystal far more than it really does."], "caution": "The crystal's structure or ground state is in some doubt; see the notes after the results.", "values": {"filled_shells": {"Co 3d": {"electrons_per_atom": 6.8, "centre_eV": -4.99, "lower_mark_eV": -7.0, "upper_mark_eV": -1.5}, "O 2p": {"electrons_per_atom": 5.2, "centre_eV": -2.75, "lower_mark_eV": -5.7, "upper_mark_eV": -0.9}}, "shares_within_0.3_eV_of_the_valence_band_top_percent": {"O 2p": 73, "Co 3d": 22, "Sr 4d": 1, "the rest": 4}, "shares_within_0.3_eV_of_the_conduction_band_bottom_percent": {"O 2p": 48, "Co 3d": 43, "Sr 4d": 1, "the rest": 8}, "shares_of_the_highest_filled_state_percent": {"O 2p": 77, "Co 3d": 20, "Sr 4d": 1, "the rest": 3}, "shares_of_the_lowest_empty_state_percent": {"Co 3d": 46, "O 2p": 42, "Sr 4d": 1, "the rest": 11}, "other_spins_edge_below_the_valence_band_top_eV": 0.22, "other_spins_edge_above_the_conduction_band_bottom_eV": 0.6, "top_and_bottom_have_opposite_spins": false}, "structure": {"cell": {"a": 7.846, "b": 7.851, "c": 11.925, "beta": 108.37}, "sites": [["Sr", "4b", 0, 0.2439, 0], ["Sr", "4b", 0.1616, 0.249, 0.3283], ["Sr", "4b", 0.3282, 0.2548, 0.6584], ["Co", "2a", 0.1545, 0, 0.8259], ["Co", "2a", 0.3248, 0, 0.1485], ["Co", "2a", 0.498, 0, 0.5114], ["Co", "2a", 0.6811, 0, 0.8326], ["Co", "2a", 0.8239, 0, 0.1615], ["Co", "2a", 0.9968, 0, 0.4902], ["O", "2a", 0.0781, 0, 0.1501], ["O", "2a", 0.1257, 0, 0.6733], ["O", "2a", 0.2299, 0, 0.4815], ["O", "2a", 0.29, 0, 0.9799], ["O", "2a", 0.5393, 0, 0.6798], ["O", "2a", 0.5741, 0, 0.1852], ["O", "2a", 0.7141, 0, 0.9976], ["O", "2a", 0.7701, 0, 0.5111], ["O", "2a", 0.9049, 0, 0.3179], ["O", "2a", 0.9172, 0, 0.8346], ["O", "4b", 0.1631, 0.2419, 0.8324], ["O", "4b", 0.3282, 0.2265, 0.1681], ["O", "4b", 0.492, 0.2279, 0.4808]], "relaxed_in": "r²SCAN+U (U = 2.3 eV on Co)", "starting_structure": "a calculated one from the Materials Project"}, "ground_state": {"method": "r²SCAN+U", "program": "our DFT code", "energy_above_hull_meV_per_atom": 63, "magnetic_order": "ferrimagnetic", "kind_of_order_is_decided_in_this_method": false}, "notes_on_the_results": {"notes": ["The remaining notes are on the crystal's structure and ground state.", "The crystal's relaxation began in space group C2/m with 28 atoms in the primitive cell, and didn't keep that symmetry.", "The magnetic order is undecided, since the lowest states are too close to rank with confidence.", "Against the structure on which the magnetic orders were first compared, the lowest one's relaxation shifts atoms by up to 0.15 Å.", "The electrons with a U may settle in several states, and this is the lowest that a search found in this cell."]}, "run_times": {"this_property": ["Our DFT code, r²SCAN+U single point with density of states, 2 runs (28 atoms, 196 k-points, 500-point k-mesh for the density of states, spin-polarised): 6.4 to 6.9 min each on 16 vCPUs (AMD EPYC).", "Of these, the runs added for the analysis of the shells (methods run: r²SCAN+U) used 1.7 vCPU-hours.", "Of these, the runs added for the analysis of the band edges (methods run: r²SCAN+U) used 1.8 vCPU-hours.", "A calculation may also rest on runs that weren't added for it."]}}